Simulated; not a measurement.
{"formula": "BaSi2O5", "space_group": "Pnma", "property": "infrared spectrum", "method": {"name": "r²SCAN, from the harmonic vibrations at Γ and the Born charges", "program": "dft", "known_error": "In our tests of r²SCAN on 200 measured infrared and Raman lines of 41 crystals, half of the frequencies were within 1.6% and nine in ten within 7%, soft ones worst, but no intensity was compared with a measurement."}, "notes": ["By symmetry, the optical modes are 13Ag + 11B1g + 13B2g + 11B3g, seen in Raman spectra alone; 12B1u + 10B2u + 12B3u, seen in infrared spectra alone; and 11Au, seen in neither.", "The lines are at their harmonic, transverse frequencies. Stability away from Γ wasn't calculated. Only some are described one by one, mostly the strongest. Intensities are areas, averaged over directions and for a mole of the formula as it's written. A relative one has the largest as 100, and is null where symmetry forbids the line. Brackets give the direction of the field that is absorbed. Only the main shares of the kinetic energy are given. A line with no motion named may still stretch bonds.", "The remaining notes are on the crystal's structure and ground state.", "The gap in r²SCAN is typically 20 to 30% too narrow, by our tests."], "caution": "Some of these results are doubtful; see the notes after them.", "values": {"infrared_active_lines": 34, "strongest_line_cm-1": 991, "its_intensity_km_per_mol": 979, "total_intensity_km_per_mol": 5404, "highest_polar_longitudinal_frequency_cm-1": 1175, "lines": [{"frequency_cm-1": 53, "symmetry": "Au", "relative_intensity": null, "raman_active": false, "kinetic_energy": "O 70%, Si 27%"}, {"frequency_cm-1": 448, "symmetry": "B2u (∥ b)", "relative_intensity": 41, "raman_active": false, "kinetic_energy": "O 64%, Si 36%"}, {"frequency_cm-1": 472, "symmetry": "B1u (∥ c)", "relative_intensity": 23, "raman_active": false, "kinetic_energy": "O 52%, Si 48%"}, {"frequency_cm-1": 974, "symmetry": "B2u (∥ b)", "relative_intensity": 57, "raman_active": false, "kinetic_energy": "O 82%, Si 18%", "motion": "stretches Si–O"}, {"frequency_cm-1": 991, "symmetry": "B1u (∥ c)", "relative_intensity": 100, "raman_active": false, "kinetic_energy": "O 78%, Si 22%", "motion": "stretches Si–O"}, {"frequency_cm-1": 1001, "symmetry": "B2u (∥ b)", "relative_intensity": 41, "raman_active": false, "kinetic_energy": "O 79%, Si 21%", "motion": "stretches Si–O"}, {"frequency_cm-1": 1035, "symmetry": "B3u (∥ a)", "relative_intensity": 30, "raman_active": false, "kinetic_energy": "O 65%, Si 35%", "motion": "stretches Si–O"}, {"frequency_cm-1": 1089, "symmetry": "B3u (∥ a)", "relative_intensity": 98, "raman_active": false, "kinetic_energy": "O 73%, Si 27%", "motion": "stretches Si–O"}, {"frequency_cm-1": 1089, "symmetry": "B2u (∥ b)", "relative_intensity": 22, "raman_active": false, "kinetic_energy": "O 74%, Si 26%", "motion": "stretches Si–O"}, {"frequency_cm-1": 1174, "symmetry": "B2g", "relative_intensity": null, "raman_active": true, "kinetic_energy": "O 61%, Si 39%", "motion": "stretches Si–O"}], "all_absorbing_lines_cm-1": [59, 92, 110, 126, 129, 133, 140, 174, 195, 240, 251, 290, 309, 316, 356, 390, 430, 448, 460, 472, 488, 514, 534, 683, 758, 764, 797, 974, 991, 1001, 1035, 1083, 1089, 1089], "their_relative_intensities": [0, 8, 10, 1, 1, 7, 0, 8, 2, 0, 2, 10, 0, 6, 1, 4, 1, 41, 5, 23, 0, 13, 15, 15, 11, 2, 9, 57, 100, 41, 30, 10, 98, 22]}, "structure": {"cell": {"a": 13.557, "b": 7.7, "c": 4.633}, "sites": [["Ba", "4c", 0.0437, 0.25, 0.2152], ["Si", "8d", 0.1834, 0.5481, 0.6378], ["O", "4c", 0.3384, 0.25, 0.0448], ["O", "8d", 0.0865, 0.0375, 0.7619], ["O", "8d", 0.219, 0.0541, 0.3459]], "relaxed_in": "r²SCAN", "starting_structure": "a measured one from the Crystallography Open Database"}, "ground_state": {"method": "r²SCAN", "program": "dft", "energy_above_hull_meV_per_atom": 0, "magnetic_order": "none"}, "notes_on_the_results": {"notes": ["The second strongest line, at 1089 cm⁻¹, is 98% as strong as the strongest, so a small error could make them change places.", "The Born charges, as means over directions and each element's atoms, are 2.62 for Ba, 3.12 for Si and −1.77 for O."]}, "run_times": {"this_property": ["r²SCAN DFPT Γ-point phonons, permittivity and Born charges with their ground state (32 atoms, 24 k-points): 10 min on 16 vCPUs (Intel Xeon)."]}}